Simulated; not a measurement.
{"formula": "CsI3", "space_group": "Pnma", "property": "band gap", "method": {"name": "HSE06, without phonons or spin–orbit coupling, but for the values that name the coupling", "program": "dft", "known_error": "In our tests on 150 semiconductors to which it gave 1 to 4 eV, HSE06 missed the measured gap by 0.3 eV on average, and was up to about 1 eV too narrow in ionic ones."}, "notes": ["HSE06's band edges were sought on its k-mesh, at points where the ground state's bands lie at or near their edges, and where its own levels pointed to a narrower gap. So a place that symmetry doesn't fix is usually taken from those bands, and is only rough.", "The change that spin–orbit coupling makes to the gap is from HSE06 made self-consistent with it.", "In our tests on 16 gaps under 4 eV, HSE06 with the coupling was 0.2 eV narrower than measured on average, and it can be 1 eV narrower in an ionic crystal.", "Coordinates of k are in the reciprocal axes of the conventional cell."], "structure": {"cell": {"a": 10.94, "b": 6.756, "c": 10.054}, "sites": [["Cs", "4c", 0.1724, 0.25, 0.0316], ["I", "4c", 0.1246, 0.25, 0.5486], ["I", "4c", 0.3368, 0.25, 0.3562], ["I", "4c", 0.4274, 0.25, 0.7613]], "relaxed_in": "r²SCAN+rVV10", "starting_structure": "a measured one from the Crystallography Open Database"}, "values": {"band_gap_eV": 2.66, "gap_type": "indirect", "valence_top_at": "near k = (0, 0.33, 0)", "conduction_bottom_at": "zone-boundary point k = (0, 0, 0.5)", "least_direct_gap_eV": 2.76, "least_direct_gap_at": "near k = (0.32, 0, 0.09)", "band_gap_with_spin_orbit_eV": 2.48, "gap_type_with_spin_orbit": "indirect, but nearly direct", "least_direct_gap_with_spin_orbit_eV": 2.5}, "measured": ["Measured: band gap 1.79 eV (single crystal)."], "ground_state": {"method": "r²SCAN+rVV10", "program": "dft", "energy_above_hull_meV_per_atom": 0, "band_gap_eV": 2.04, "band_gap_with_spin_orbit_eV": 1.88, "magnetic_order": "none"}, "run_times": {"this_property": ["HSE06 single point with band energies, 2 runs (16 atoms, bands at 3 k-points): 30 s (8 k-points) and 44 s (16 k-points) on 32 vCPUs.", "HSE06+SOC single point with band energies (16 atoms, 8 k-points, bands at 3 k-points): 3.8 min on 32 vCPUs (AMD EPYC).", "Together these used 2.7 vCPU-hours."]}}